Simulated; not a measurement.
{"formula": "Ni2Pd6Zn", "space_group": "Fmmm", "property": "magnetic ground state among collinear orders", "method": {"name": "r²SCAN", "program": "dft", "known_error": "On metals of V to Ni other than oxides and halides in our tests, it told rightly whether a magnet has a net moment or is an antiferromagnet in 82 of 96, made strong magnets' net moments 14% too large on average, and gave moments to 13 of 22 that have no magnetic order. Its competing phases and elements may have used any of our builds. Put on one zero, their energies agreed within 0.13 meV per atom in nine of ten, but about one magnetic run in fifty ended in another state."}, "notes": ["The moments are spins alone, and a site's is that within a sphere whose radius is about 0.4 of its atom's shortest bond.", "A label such as Pd1 counts that element's sites, in the structure's order.", "Moments that are too large can reverse the polarisation's sign, as they do in iron.", "In our tests r²SCAN made most magnetic metals' net moments too large, a few by over half. A weak moment can be several times too large, and even a large one may not be real."], "caution": "Some of these results are doubtful; see the notes after them.", "values": {"magnetic_order": "ferromagnetic", "kind_of_order_is_decided_in_this_method": true, "net_moment_μB_per_formula_unit": 3.09, "magnetisation_T": 0.29, "site_moments_μB": {"Ni": 1.03, "Pd1": 0.19, "Pd2": 0.22}, "spin_polarisation_at_fermi_level_percent": -64, "list_of_orders": [{"order": "parallel spins", "energy_meV_per_magnetic_atom": 0}, {"order": "spins opposed in none of the Ni–Ni pairs at 2.74 Å, none at 3.98 Å and all at 5.74 Å", "energy_meV_per_magnetic_atom": 7.8}, {"order": "spins opposed in none of the Ni–Ni pairs at 2.74 Å, all at 3.98 Å and none at 5.74 Å", "energy_meV_per_magnetic_atom": 21}, {"order": "spins opposed in half of the Ni–Ni pairs at 2.74 Å, none at 3.98 Å and half at 5.74 Å", "energy_meV_per_magnetic_atom": 24}, {"order": "spins opposed in all of the Ni–Ni pairs at 2.74 Å, none at 3.98 Å and 2/3 at 5.74 Å", "energy_meV_per_magnetic_atom": 47}]}, "structure": {"cell": {"a": 3.914, "b": 10.796, "c": 11.789}, "sites": [["Ni", "8i", 0, 0, 0.3314], ["Pd", "8h", 0, 0.3433, 0], ["Pd", "16m", 0, 0.1568, 0.1672], ["Zn", "4a", 0, 0, 0]], "relaxed_in": "r²SCAN", "starting_structure": "a calculated one from the Alexandria database"}, "ground_state": {"method": "r²SCAN", "program": "dft", "energy_above_hull_meV_per_atom": 21}, "notes_on_the_results": {"notes": ["By their coarse meshes of k-points, the list's energies can be several meV off.", "The polarisation is averaged over about 0.1 eV, and is negative since it favours the minority spin.", "This is the lowest state found from 12 collinear starts. The list's distances and energies, per Ni, are from rougher runs with fewer k-points, on the structure relaxed from parallel spins. With the two compared states relaxed and with the full k-points, the best other state lies 10.4 meV per Ni higher. The list leaves out further states, from +33 up."]}}